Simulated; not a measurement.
{"formula": "Y3AuGe3", "space_group": "C2/m", "property": "Mössbauer parameters", "of": {"nucleus": "197Au"}, "method": {"name": "r²SCAN", "program": "dft", "known_error": "Those of linear gold(I) were 11 to 38% too small, and those of square-planar gold(III) up to 1.9 mm/s off, most of all where the measured one is near zero."}, "notes": ["Spin–orbit coupling is left out, which can move the gradients at and beside Au. In our tests it moved some heavy elements' by next to nothing, and Bi's in Bi₂Se₃ by over half.", "The line was fitted to shifts from −1.47 to +2.45 mm/s, so one outside that range may be further off."], "structure": {"cell": {"a": 10.714, "b": 4.328, "c": 14.02, "beta": 110.06}, "sites": [["Y", "4i", 0.0304, 0, 0.3772], ["Y", "4i", 0.1031, 0, 0.9256], ["Y", "4i", 0.2399, 0, 0.2224], ["Au", "4i", 0.2576, 0, 0.6129], ["Ge", "4i", 0.3726, 0, 0.4574], ["Ge", "4i", 0.379, 0, 0.925], ["Ge", "4i", 0.4783, 0, 0.7739]], "relaxed_in": "r²SCAN", "starting_structure": "a calculated one from the Alexandria database"}, "values": {"sites": {"Au": {"isomer_shift_mm_per_s": null, "quadrupole_splitting_mm_per_s": 1.39, "Vzz_1e21_V_per_m2": 13.1, "asymmetry": 0.11, "Vzz_axis": "towards a neighbouring Ge"}}}, "ground_state": {"method": "r²SCAN", "program": "dft", "energy_above_hull_meV_per_atom": 31, "magnetic_order": "none"}, "notes_on_the_results": {"notes": ["The parameters are for atoms at rest. Velocities are for the γ ray of 77.3 keV. The splitting has the sign of eQVzz, for the ground level's tabulated quadrupole moment Q of +547 mb (Stone, IAEA, INDC(NDS)-0833, 2021).", "At Au the isomer shift comes out as +3.59 mm/s.", "By Löwdin's projections in the DFT code, Au's d orbitals hold 9.54 electrons, and dxy + dx²−y² − (dxz + dyz)/2 − dz² is −0.04, with z along the axis of Vzz. These counts move charge from anions to cations, so they compare only between sites with like neighbours, and to about 0.03 electron. A positive imbalance makes Vzz more positive, but uneven p orbitals, which aren't counted, often outweigh it.", "The isomer shift is against a source in Pt, from the density at the nucleus by a straight line that is fitted to the measured shifts of 12 sites. It misses those by nearly a fifth of their range, so the shift isn't given as a value."]}, "run_times": {"this_property": ["r²SCAN single point with electric field gradients (14 atoms, 735 k-points): 2.8 min on 16 vCPUs (Intel Xeon).", "r²SCAN single point with electric field gradients on a coarser k-mesh as a check (14 atoms, 288 k-points): 2.3 min on 4 vCPUs (Intel Xeon).", "r²SCAN single point (14 atoms, 288 k-points): 23 s on 16 vCPUs (AMD EPYC).", "Together these used 60 vCPU-minutes."]}}